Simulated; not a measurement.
{"formula": "Pt2SeS3", "space_group": "C2/m", "property": "Bader charges", "method": {"name": "r²SCAN+rVV10, with Bader's analysis of the density", "program": "our DFT code", "known_error": "In our tests on over 100 crystals, our DFT code's and VASP's mean charges of an element differed by 0.01 e in the median, and by about 0.3 e at most, in perchlorates, where our DFT code's match a calculation with all the electrons."}, "notes": ["Sites are numbered by element in the order of the structure's list, and are given only where an element's atoms differ by 0.05 e or more.", "A Bader charge is not an oxidation state: in a salt it's usually smaller, and in an alloy it also counts how the atoms share the space.", "Our own script averages the atoms' charges, and gives any maximum of the density on a bond between two like atoms of a non-metal or metalloid to those atoms.", "The values leave out spin–orbit coupling."], "caution": "The crystal's structure or ground state is in some doubt; see the notes after the results.", "structure": {"cell": {"a": 15.162, "b": 3.567, "c": 12.349, "beta": 131.97}, "sites": [["Pt", "4i", 0.2466, 0, 0.121], ["Pt", "4i", 0.2524, 0, 0.625], ["Se", "4i", 0.1252, 0, 0.1906], ["S", "4i", 0.1465, 0, 0.7059], ["S", "4i", 0.3602, 0, 0.5471], ["S", "4i", 0.3606, 0, 0.0514]], "relaxed_in": "r²SCAN+rVV10", "starting_structure": "a calculated one from the Alexandria database"}, "values": {"mean_charges_e": {"Pt": 0.45, "Se": -0.05, "S": -0.28}, "charges_of_unlike_sites_e": {"Pt1": 0.47, "Pt2": 0.42}, "mean_basin_volumes_Å3": {"Pt": 16.2, "Se": 23.9, "S": 22.6}}, "ground_state": {"method": "r²SCAN+rVV10", "program": "our DFT code", "energy_above_hull_meV_per_atom": 17, "magnetic_order": "none"}, "notes_on_the_results": {"notes": ["The remaining notes are on the crystal's structure and ground state.", "At its size, the gap in r²SCAN+rVV10 is typically 20 to 40% too narrow, by our tests, and can be under half the real one."]}, "run_times": {"this_property": ["Our DFT code, r²SCAN+rVV10 single point with Bader charges (12 atoms, 192 k-points): 15 s on 16 vCPUs (AMD EPYC)."]}}